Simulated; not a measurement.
{"formula": "CaCrH5", "space_group": "Pnma", "property": "band gap", "method": {"name": "HSE06, without phonons or spin–orbit coupling", "program": "dft", "known_error": "In our tests on 44 magnetic insulators of 3d metals, HSE06 missed the measured gap, mostly an edge of absorption, by 0.7 eV on average, and was usually too wide."}, "notes": ["Whether the gap is direct is judged in the zone of the magnetic cell, which is twice as large as the crystal's primitive cell and folds its bands.", "HSE06 can open a false gap in a magnetic chalcogenide, pnictide or intermetallic compound of V, Cr, Fe, Co or Ni that is really a metal, or make a real gap far too wide: in one of our tests three times the measured one.", "The remaining notes are on the crystal's structure and ground state.", "r²SCAN can choose the wrong magnetic order, or give one to a crystal that really has none."], "caution": "The crystal's structure or ground state is in some doubt; see the notes after the results.", "values": {"band_gap_eV": 1.07, "gap_type": "direct", "least_direct_gap_eV": 1.07}, "structure": {"cell": {"a": 4.446, "b": 4.719, "c": 11.822}, "sites": [["Ca", "4c", 0.2366, 0.25, 0.0985], ["Cr", "4c", 0.221, 0.25, 0.8281], ["H", "4c", 0.4118, 0.25, 0.5924], ["H", "8d", 0.0004, 0.5201, 0.2523], ["H", "8d", 0.1928, 0.4988, 0.4258]], "relaxed_in": "r²SCAN", "starting_structure": "a guess, made by putting other elements into another crystal's structure, and relaxing or resizing it with learned potentials"}, "ground_state": {"method": "r²SCAN", "program": "dft", "energy_above_hull_meV_per_atom": 0, "band_gap_eV": 0.25, "magnetic_order": "antiferromagnetic"}, "notes_on_the_results": {"notes": ["The remaining notes are on the crystal's structure and ground state.", "Calculated moments can open a gap as narrow as this crystal's in one that is really a metal, as r²SCAN's do in TaSe₂, though a real gap may also be wider."]}, "run_times": {"this_property": ["HSE06 single point with band energies (56 atoms, 20 k-points, bands at 4 k-points, spin-polarised): 58 s on 16 vCPUs (AMD EPYC)."]}}